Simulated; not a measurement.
{"formula": "MnAlO4", "space_group": "I4_1md", "property": "electric field gradients and quadrupole couplings", "method": {"name": "r²SCAN+U (U = 1.7 eV on Mn)", "program": "dft", "known_error": "In our tests on 74 crystals, none a known magnet or with a U, 83 quadrupole couplings lay typically 10% from the measured ones, but small ones can be far off, and in four salts with nearly degenerate d orbitals Fe's Mössbauer splittings were mostly 1.6 to 3 times too large."}, "notes": ["The gradients are for atoms at rest. Vzz is the tensor's principal value of largest size. A coupling is the size of eQVzz/h, for the isotope's tabulated quadrupole moment Q (Stone, IAEA, INDC(NDS)-0833, 2021). A site's number counts its element's sites in the structure's order.", "The gradients are those of the magnetic state, whose order, uneven filling of the orbitals or slight distortion can give a site a gradient or an asymmetry that the structure's symmetry forbids. Where it makes a site's atoms differ, the largest is given. An NQR line leaves out the hyperfine field of that order, which would split it.", "The remaining notes are on the crystal's structure and ground state.", "r²SCAN+U can choose the wrong magnetic order, or give one to a crystal that really has none."], "caution": "Some of these results are doubtful; see the notes after them.", "values": {"sites": {"Mn": {"Vzz_1e21_V_per_m2": -2.45, "asymmetry": 0.49, "isotope": "55Mn", "quadrupole_coupling_size_MHz": 19.5, "highest_NQR_line_MHz": 5.62}, "Al": {"Vzz_1e21_V_per_m2": 0.58, "asymmetry": 0.46, "Vzz_axis": "at right angles to c", "isotope": "27Al", "quadrupole_coupling_size_MHz": 2.05, "highest_NQR_line_MHz": 0.592}, "O1": {"Vzz_1e21_V_per_m2": -3.8, "asymmetry": 0.95, "isotope": "17O", "quadrupole_coupling_size_MHz": 2.35, "highest_NQR_line_MHz": 0.628}, "O2": {"Vzz_1e21_V_per_m2": 6.45, "asymmetry": 0.53, "isotope": "17O", "quadrupole_coupling_size_MHz": 3.99, "highest_NQR_line_MHz": 1.14}}}, "structure": {"cell": {"a": 6.2, "c": 5.708}, "sites": [["Mn", "4a", 0, 0, 0], ["Al", "4a", 0, 0, 0.4919], ["O", "8b", 0, 0.302, 0.4935], ["O", "8b", 0, 0.3046, 0.9942]], "relaxed_in": "r²SCAN+U (U = 1.7 eV on Mn)", "starting_structure": "a calculated one from the Alexandria database"}, "ground_state": {"method": "r²SCAN+U", "program": "dft", "energy_above_hull_meV_per_atom": 125, "magnetic_order": "ferromagnetic"}, "notes_on_the_results": {"notes": ["By Löwdin's projections, Al's p orbital along the axis of Vzz holds 0.41 electrons, and the two across it 0.44 each on average. These counts move charge from anions to cations, so they compare only between sites with like neighbours, and to about 0.03 electron. In our tests an imbalance of under 0.2 electron followed the gradient poorly.", "At Mn, O1 and O2, a coarser mesh of k-points may change the gradient by up to a quarter, or by 0.04 × 10²¹ V/m² where it is small.", "Where the asymmetry is near 1, Vzz's sign and axis say little.", "The remaining notes are on the crystal's structure and ground state.", "The electrons with a U may settle in several states, and this is the lowest that a search found in this cell.", "The crystal comes out as a metal with its U, which suits insulators: a U favours moments, and an order of charges or orbitals that would open a gap can be missed."]}, "run_times": {"this_property": ["r²SCAN+U single point with electric field gradients, 2 runs (12 atoms, spin-polarised): 19 s (768 k-points) and 26 s (12×12×12 k-mesh) on 16 vCPUs (AMD EPYC).", "r²SCAN+U single point (12 atoms, 768 k-points, spin-polarised): 32 s on 16 vCPUs (AMD EPYC).", "Together these used 21 vCPU-minutes."]}}